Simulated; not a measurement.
{"formula": "Ag6SiO4(SeO4)", "space_group": "I4_1/amd", "property": "point defect", "of": {"defect": "Cr on Ag's site", "site": ["Ag", "16f", 0.2022, 0, 0]}, "method": {"name": "r²SCAN supercell at one k-point, searched from several starting structures in PBEsol, corrected for its size, and set against HSE06's band edges", "program": "VASP 6.6.1, with our DFT code for the band edges and the permittivity, and pydefect 0.10.1 for the correction", "known_error": "Twenty-nine levels of Ti to Cu, nearly all in tetrahedral semiconductors, were 0.2 eV from measured ones on average, but both in gaps of over 3.5 eV were 0.8 too high; formation energies were 0.5 eV off for Schottky and Frenkel pairs, nearly all in halides, and a like calculation of neutral oxygen vacancies was 0.8 eV off; those tests had no host whose gap r²SCAN closes."}, "notes": ["Charges from +3 to +1 were calculated, in a supercell of 64 atoms whose images lie 9.9 Å apart. There, at one mean-value k-point, away from Γ, VASP relaxed 20 defect structures with PBEsol, and then, with r²SCAN, the best at each charge that the defect held. A relaxation stops, often at its first step in the second functional, once it is predicted to gain under 4 meV more in the first or 8 meV in the second, and that gain is counted. One that runs out of steps may have up to 50 meV left. The size correction (after Kumagai and Oba) uses a static permittivity of 8.2 to 9.0 by axis, from our DFT code's perturbation theory with r²SCAN. That functional gives this crystal next to no gap, so the permittivity is a rough one, from a coarse k-mesh that avoids the points of high symmetry. Of two sites it is on the one that is lowest at a charge of +3, by 1.13 eV in PBEsol. Its other charges were started only there, and on another site its levels may differ.", "The remaining notes are on the crystal's structure and ground state.", "r²SCAN puts Cu's and Ag's filled d levels too high, so such a compound's gap is typically 0.8 to 1.5 eV too narrow, and can close."], "caution": "Some of these results are doubtful; see the notes after them.", "structure": {"origin_choice": 2, "cell": {"a": 7.024, "c": 18.122}, "sites": [["Ag", "8e", 0, 0.25, 0.111], ["Ag", "16f", 0.2022, 0, 0], ["Si", "4a", 0, 0.75, 0.125], ["Se", "4b", 0, 0.25, 0.375], ["O", "16h", 0, 0.057, 0.4268], ["O", "16h", 0, 0.0577, 0.8231]], "relaxed_in": "r²SCAN", "starting_structure": "a guess, made by putting other elements into another crystal's structure, and relaxing or resizing it with learned potentials"}, "values": {"host_band_gap_eV": 0.81, "stable_charges": [1, 0], "further_charges_may_be_stable": true, "transition_levels": [{"charges": "+1/0", "above_valence_band_eV": null, "below_conduction_band_eV": null}], "formation_energy_with_fermi_level_at_valence_band_top_eV": {"+3": 4.57, "+1": 3.62, "0": null}, "formation_energy_with_fermi_level_in_mid_gap_eV": 4.02, "growth_for_these_energies": {"chemical_potentials_from_elements_at_0_K_eV": {"Cr": -6.31, "Ag": -0.01}, "in_equilibrium_with": ["solid Ag₃O from the Materials Project", "solid SiO₂ from the Materials Project", "solid Ag₂SeO₃ from the Materials Project", "solid Ag₆CrSiO₈ from the Materials Project"]}, "unpaired_electrons": {"+1": 4}}, "ground_state": {"method": "r²SCAN", "program": "our DFT code", "energy_above_hull_meV_per_atom": 0, "magnetic_order": "none"}, "notes_on_the_results": {"notes": ["Aligned by the mean electrostatic potential, HSE06's valence-band top lies 0.68 eV below r²SCAN's, and its conduction-band bottom 0.12 eV above r²SCAN's, whose gap is 0.01 eV with the supercell's settings. Since its bands meet or nearly do, r²SCAN's edges needn't be the same states as HSE06's, so whatever rests on them is rough. Unless it is said below, a deep level stays put while those edges move, so its depth changes by that edge's shift.", "The level (+1/0) isn't given: a further electron may well be held like the one before it, but this method can't show how deeply. It isn't known whether the defect can turn negative.", "At a charge of +1, with four unpaired electrons and 92% of the atoms' spin on one Cr, it has 4 O at 2.00 to 2.13 Å, where Ag had 4 O at 2.20 to 2.51 Å.", "By these energies the crystal can't form from O₂ at 1000 K and 1 bar (−1.10 eV for O), so the growth that needs the least of that gas is taken, whether or not it is the best.", "At a charge of +2 at least one starting structure didn't settle, or rearranged the whole cell, and is left out. Where Cr has a partly filled d or f shell, its levels are less sure, since r²SCAN misplaces such a shell. At a charge of +3 a state with four unpaired electrons lay lowest in PBEsol, but had some of its charge in a band. So the one that was kept, with two unpaired electrons, may be an excited state, and that charge more stable than it seems.", "These numbers aren't settled, and are only for information. With the Fermi level at the valence-band top, the formation energy came out at 4.27 eV or less at a charge of 0. A bound isn't a run's energy, but that of the next charge with a weakly bound carrier added.", "The size correction reaches 1.8 eV, so the energy at a charge of +3 is less sure. Only the nearest neighbours are listed, so longer bonds may be left out."]}, "run_times": {"this_property": ["Our DFT code, r²SCAN single point (32 atoms, 32 k-points): 19 s on 4 vCPUs (AMD EPYC).", "Our DFT code, HSE06 single point, 2 runs (32 atoms, 32 k-points): 2.8 to 3.0 min each on 16 vCPUs (AMD EPYC).", "Our DFT code, HSE06 single point with band energies (32 atoms, 32 k-points, bands at 3 k-points): 2.7 min on 32 vCPUs (AMD EPYC).", "Our DFT code, r²SCAN single point with band energies (32 atoms, 75 k-points, bands at 4 k-points): 11 s on 16 vCPUs (AMD EPYC).", "Our DFT code, r²SCAN DFPT permittivity and Born charges with their ground state (32 atoms, 3×3×3 k-mesh): 12 min on 16 vCPUs (AMD EPYC).", "Our DFT code, r²SCAN DFPT Γ-point phonons with their ground state (32 atoms, 3×3×3 k-mesh): 43 min on 16 vCPUs (AMD EPYC).", "pydefect, finite-size charge corrections, 25 runs: 2 to 3 s each on 4 vCPUs (AMD EPYC), summing to 59 s.", "Its runs, timed or not, include those on the perfect crystal, and any on an element, but not those behind its hull of competing phases."]}}